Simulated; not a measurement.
{"formula": "Y3Te2Se2", "space_group": "C2/m", "property": "plasma frequency and Fermi velocity", "method": {"name": "r²SCAN+rVV10", "program": "The DFT code and BoltzTraP2 26.3.1", "known_error": "In our tests on 28 metals, its plasma frequencies missed the measured ones by 13% in the median and were mostly too high, most of all in the magnets Fe and FeSn, at 1.7 and 2.6 times the measured."}, "notes": ["BoltzTraP2 interpolated the bands from 791 irreducible k-points. The sums over the Fermi surface are at 300 K, without spin–orbit coupling. The plasma frequency is Drude's, unscreened. All electrons are taken to have one mean free path λ, which isn't calculated. Correlations that make electrons heavier are left out."], "values": {"plasma_frequency_eV": 3.12, "rms_fermi_velocity_1e5_m_per_s": 6.33, "resistivity_times_mean_free_path_1e-16_ohm_m2": 32.8, "lowest_plasma_frequency_eV": 2.64, "highest_plasma_frequency_eV": 3.73, "resistivity_times_mean_free_path_along_best_axis_1e-16_ohm_m2": 23.3, "resistivity_times_mean_free_path_along_worst_axis_1e-16_ohm_m2": 43.9}, "structure": {"cell": {"a": 13.653, "b": 4.125, "c": 7.355, "beta": 98.69}, "sites": [["Y", "2a", 0, 0, 0], ["Y", "4i", 0.2459, 0, 0.7544], ["Te", "4i", 0.1172, 0, 0.3807], ["Se", "4i", 0.3725, 0, 0.1104]], "relaxed_in": "r²SCAN+rVV10", "starting_structure": "a calculated one from the Alexandria database"}, "ground_state": {"method": "r²SCAN+rVV10", "program": "dft", "energy_above_hull_meV_per_atom": 6, "magnetic_order": "none"}, "notes_on_the_results": {"notes": ["The plasma frequency is 3.73 eV along b, 2.89 at 28° from the normal to the ab plane and 2.64 at 2° from [10−1], with a root mean square of 3.12. On their own k-mesh, these sums have 0.27 states per eV and atom at the Fermi level.", "The resistivity times λ is 23.3 × 10⁻¹⁶ Ω m² along b, 38.7 at 25° from [101] and 43.9 at 9° from [10−1], with a harmonic mean of 32.8."]}, "run_times": {"this_property": ["r²SCAN+rVV10 single point with band energies, 5 runs (7 atoms, 240 k-points): from 12 s (bands at 121 k-points) to 21 s (bands at 791 k-points) on 16 vCPUs (AMD EPYC), summing to 84 s.", "BoltzTraP2, band interpolation and Boltzmann transport, 3 runs (7 atoms, 2 bands): from 4 s (121 irreducible k-points) to 7 s (791 irreducible k-points) on 4 vCPUs (AMD EPYC), summing to 16 s.", "Together these used 23 vCPU-minutes."]}}